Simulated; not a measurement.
{"formula": "Ag2In2GeSe6", "space_group": "Cc", "property": "relaxed structure and ground state", "method": {"name": "PBEsol", "program": "dft", "in_general": "The crystal is relaxed with density functional theory in a plane-wave PAW code, using PBEsol, a GGA functional, with spin. DFT starts from a learned potential's guess (PET-MAD or PET-OMat) where that lies near the starting structure, and from the starting structure too where the guess goes far. A few collinear magnetic orders are tried wherever a moment survives, and the relaxation keeps the starting symmetry unless such an order lowers it. All this is at 0 K, for perfectly ordered crystals, without zero-point energy, spin–orbit coupling, a Hubbard U or long-range dispersion forces."}, "structure": {"cell": {"a": 12.65, "b": 7.5, "c": 12.609, "beta": 109.97}, "sites": [["Ag", "4a", 0, 0.0927, 0], ["Ag", "4a", 0.2117, 0.2841, 0.6778], ["In", "4a", 0.0287, 0.3999, 0.3168], ["In", "4a", 0.3454, 0.0651, 0.0145], ["Ge", "4a", 0.2785, 0.2359, 0.2537], ["Se", "4a", 0.0208, 0.2558, 0.5036], ["Se", "4a", 0.1967, 0.0086, 0.8113], ["Se", "4a", 0.1959, 0.2662, 0.0579], ["Se", "4a", 0.2381, 0.4871, 0.3453], ["Se", "4a", 0.3965, 0.2373, 0.6253], ["Se", "4a", 0.4738, 0.2423, 0.2976]], "relaxed_in": "PBEsol", "starting_structure": "a measured one from the Crystallography Open Database", "before_relaxation": {"space_group": "Cc", "cell": {"a": 12.692, "b": 7.492, "c": 12.644, "beta": 109.5}, "sites": [["Ag", "4a", 0, 0.089, 0], ["Ag", "4a", 0.2027, 0.2947, 0.6597], ["In", "4a", 0.0205, 0.408, 0.3071], ["In", "4a", 0.3399, 0.0632, 0.0055], ["Ge", "4a", 0.2725, 0.2355, 0.2483], ["Se", "4a", 0.0091, 0.2639, 0.4894], ["Se", "4a", 0.1941, 0.0089, 0.8058], ["Se", "4a", 0.1966, 0.2661, 0.0553], ["Se", "4a", 0.2254, 0.4864, 0.3328], ["Se", "4a", 0.3925, 0.23, 0.62], ["Se", "4a", 0.4647, 0.2465, 0.294]]}}, "values": {"volume_Å3_per_atom": 25.55, "density_g_per_cm3": 5.86, "formation_energy_eV_per_atom": -0.326, "band_gap_eV": 0.27, "least_direct_gap_eV": 0.27, "magnetic_order": "none"}, "measured": ["Measured at an unlisted temperature: a = 12.692 Å, b = 7.492 Å, c = 12.644 Å and β = 109.50° (Krykhovets et al., Journal of Alloys and Compounds, 1999; COD 1509808). The relaxed volume is 0.8% smaller. In the measured cell, the relaxed fractional coordinates put every atom within 0.15 Å of its measured place."], "notes_on_the_results": {"notes": ["Relaxed Ag₂In₂GeSe₆: space group Cc, 22 atoms in the primitive cell, 25.55 Å³ per atom, 5.86 g/cm³", "Neighbours: Ag1 has 5 Se (4 at 2.63 to 2.75 and 1 at 3.27 Å) [distorted AgSe₅ trigonal bipyramid]. Ag2 has 4 Se (1 at 2.65, 2 at 2.66 and 1 at 2.71 Å) [AgSe₄, with angles of 91 to 123°]. In1 and In2 have 4 Se at 2.62 to 2.65 Å [InSe₄, with angles of 88 to 121°]. Ge has 4 Se (3 at 2.34 and 1 at 2.36 Å) [GeSe₄ tetrahedron, angles 105 to 119°]. Se1 and Se5 have 2 In at 2.62 to 2.64 Å and 2 Ag at 2.63 to 2.69 Å. Se2, Se3 and Se6 have 1 Ge at 2.34 Å, 1 In at 2.62 to 2.65 Å and 1 Ag at 2.67 to 2.75 Å. Se4 has 1 Ge at 2.36 Å, 1 In at 2.63 Å and 2 Ag at 2.65 and 3.27 Å. The shortest In–Ge distance is 3.63 Å, Ag–Ge 3.63 Å and In–In 3.93 Å.", "Formation energy: −0.326 eV per atom, from fcc Ag (space group Fm-3m), tetragonal In (space group I4/mmm), Ge (space group Fd-3m) and trigonal Se (space group P3_121).", "Magnetism: no moments survive from a start with parallel spins.", "Band gap (PBEsol): 0.27 eV, direct, at Γ."]}, "run_times": {"this_calculation": ["The learned potential PET-MAD, first guess at the structure, which DFT may not use (22 atoms): 12 s on 4 vCPUs (Intel Xeon).", "PBEsol single point, 4 runs (22 atoms): from 15 s (24 k-points, light settings) to 55 s (75 k-points) on 4 vCPUs (AMD EPYC), summing to 2.2 min.", "PBEsol single point (22 atoms, 120 k-points): 63 s on 16 vCPUs (Intel Xeon).", "PBEsol relaxation (22 atoms, 32 k-points, 8 steps): 28 s on 16 vCPUs (AMD EPYC).", "PBEsol single point with band energies (22 atoms, 50 k-points, bands at 90 k-points): 47 s on 16 vCPUs (AMD EPYC).", "PBEsol single point with band energies (22 atoms, 50 k-points, bands at 5 k-points): 39 s on 4 vCPUs (AMD EPYC).", "Together these used 49 vCPU-minutes."]}}